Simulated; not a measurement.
{"formula": "NaLi3SiO4", "space_group": "I4_1/a", "property": "point defect", "of": {"defect": "Na vacancy"}, "method": {"name": "r²SCAN supercell at one k-point, searched from several starting structures in PBEsol, corrected for its size, and set against HSE06's band edges", "program": "VASP 6.6.1, with our DFT code for the band edges and the permittivity, and pydefect 0.10.1 for the correction", "known_error": "This sort of defect wasn't checked systematically, but donors' levels deeper than 0.1 eV were 0.4 eV from measured ones on average, and anion vacancies' 0.6 eV, and localised holes were up to 0.8 eV too deep; formation energies were 0.5 eV off for Schottky and Frenkel pairs, nearly all in halides, and a like calculation of neutral oxygen vacancies was 0.8 eV off."}, "notes": ["Charges from +1 to −1 were calculated, in a supercell of 72 atoms whose images lie 9.9 Å apart. There, at one mean-value k-point, away from Γ, VASP relaxed seven defect structures with PBEsol, and then, with r²SCAN, the best at each charge that the defect held. A relaxation stops, often at its first step in the second functional, once it is predicted to gain under 4 meV more in the first or 8 meV in the second, and that gain is counted. One that runs out of steps may have up to 50 meV left. The size correction (after Kumagai and Oba) uses a static permittivity of 7.4 to 8.1 by axis.", "The remaining notes are on the crystal's structure and ground state.", "The gap in r²SCAN is typically 20 to 30% too narrow, by our tests."], "caution": "Some of these results are doubtful; see the notes after them.", "values": {"host_band_gap_eV": 6.47, "stable_charges": [0, -1], "further_charges_may_be_stable": true, "transition_levels": [{"charges": "0/-1", "above_valence_band_eV": 1.73, "below_conduction_band_eV": 4.74, "kind": "hole localised at the defect"}], "formation_energy_with_fermi_level_at_valence_band_top_eV": {"0": 1.37, "-1": 3.1}, "formation_energy_with_fermi_level_in_mid_gap_eV": -0.14, "growth_for_these_energies": {"favours_the_defect": "most", "chemical_potentials_from_elements_at_0_K_eV": {"Na": -2.37}, "in_equilibrium_with": ["O₂ gas at 1000 K and 1 bar", "solid Li₄SiO₄ from the Materials Project", "solid Li₂SiO₃ from the Materials Project"]}, "opposite_growth": {"chemical_potentials_from_elements_at_0_K_eV": {"Na": 0.0}, "in_equilibrium_with": ["elemental Na"], "adds_to_formation_energy_eV": 2.37}, "unpaired_electrons": {"0": 1, "-1": 0}, "capture_of_a_carrier": {"charge_before": 0, "captures": "electron", "zero_phonon_line_eV": 4.74, "relaxation_energy_eV": 1.47, "mean_phonon_energy_meV": 77, "huang_rhys_factor": null, "classical_barrier_to_nonradiative_capture_eV": 1.83, "emission_peak_if_radiative_eV": 3.28, "emission_width_at_300_K_eV": 0.83}}, "structure": {"origin_choice": 2, "cell": {"a": 10.731, "c": 12.571}, "sites": [["Na", "16f", 0.2214, 0.0136, 0.4046], ["Li", "16f", 0.0003, 0.385, 0.3212], ["Li", "16f", 0.0201, 0.092, 0.056], ["Li", "16f", 0.03, 0.0895, 0.5632], ["Si", "16f", 0.0383, 0.0691, 0.8054], ["O", "16f", 0.0397, 0.3982, 0.9138], ["O", "16f", 0.0519, 0.4234, 0.7009], ["O", "16f", 0.0829, 0.4235, 0.1834], ["O", "16f", 0.0951, 0.4138, 0.453]], "relaxed_in": "r²SCAN", "starting_structure": "a measured one from the Crystallography Open Database"}, "ground_state": {"method": "r²SCAN", "program": "our DFT code", "energy_above_hull_meV_per_atom": 0, "magnetic_order": "none"}, "notes_on_the_results": {"notes": ["Aligned by the mean electrostatic potential, HSE06's valence-band top lies 0.82 eV below r²SCAN's, and its conduction-band bottom 0.20 eV above r²SCAN's, whose gap is 5.46 eV with the supercell's settings. Unless it is said below, a deep level stays put while those edges move, so its depth changes by that edge's shift.", "At the level (0/−1) the hole is localised on a pair of O that were 2.60 Å apart. Its energy is taken from the orbital that it empties, in the distorted cell with that orbital filled, since r²SCAN would spread it out, and moves with the valence-band top from r²SCAN to HSE06. It isn't known whether the defect can turn positive, since no starting structure put a second hole into the first one's distortion.", "At a charge of −1, one Na atom nearby moves 1.3 Å, to lie between two empty sites, and then has 5 O at 2.32 to 2.73 Å and 3 Li at 2.72 to 2.80 Å. At a charge of 0 the defect has the localised hole. It is shared by two O, which close from 2.60 to 2.38 Å and hold 52% and 37% of its orbital.", "At a charge of 0 the defect can capture an electron from the conduction-band bottom, which frees 4.74 eV. The atoms then move, by 6.0 amu^½ Å in mass-weighted distance, and give 1.47 eV to phonons, so the emission peaks at 3.28 eV. Of that relaxation, 0.59 eV is the correction for the cell's size, mostly for the ions' polarisation beyond it. The motion and its forces are only those within the cell. By the forces that set off that motion, the phonons' mean energy is 77 meV, and so the Huang–Rhys factor is 19. That makes the band 0.79 eV wide at half its height in the cold, and 0.83 eV at 300 K. The two states' parabolas cross 1.8 eV up, which is the classical barrier to capture without light. Any error in HSE06's gap passes into these energies. Stiff modes rule the phonons' mean energy, and far softer ones the atoms' motion, so that Huang–Rhys factor can't be trusted. In our tests in GaN, this method's emission peaks were 0.15 to 0.9 eV too low.", "By this method a hole also traps itself in the perfect crystal, by 0.95 eV, so no more than the rest of its depth binds it to the defect.", "O₂ is taken as no richer than at 1000 K and 1 bar, and all else is at 0 K. With the Fermi level less than 3.38 eV below the conduction-band bottom its energy is below zero, so it would form until it had pushed the Fermi level back.", "Only the nearest neighbours are listed, so longer bonds may be left out. HSE06 often makes so wide a gap too narrow, by a few tenths of an eV or, in the widest, by over 2 eV, so levels may lie further from one edge or both than is given, and one just inside the true gap may be missed. The edges' error also passes into the formation energies of charged states, and of those with a shallow or localised carrier."]}, "run_times": {"this_property": ["Our DFT code, r²SCAN single point (72 atoms, 16 k-points): 7 s on 16 vCPUs (AMD EPYC).", "Our DFT code, HSE06 single point with band energies (72 atoms, 2×2×2 k-mesh, bands at 2 k-points): 4.9 min on 16 vCPUs (AMD EPYC).", "Our DFT code, r²SCAN single point with band energies (72 atoms, 3×3×3 k-mesh, bands at 4 k-points): 11 s on 16 vCPUs (AMD EPYC).", "Our DFT code, r²SCAN DFPT Γ-point phonons, permittivity and Born charges with their ground state (72 atoms, 16 k-points, further k-points of its own for the field's response): 4.5 min on 16 vCPUs (AMD EPYC).", "pydefect, finite-size charge corrections, 16 runs: 2 to 4 s each on 4 vCPUs (AMD EPYC), summing to 49 s.", "Its runs, timed or not, include those on the perfect crystal, and any on an element, but not those behind its hull of competing phases."]}}